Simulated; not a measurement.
{"material": "amorphous As₅Se₈₆Te₉", "nominal_atomic_percent": {"As": 5.0, "Se": 86.0, "Te": 9.0}, "how_its_cells_were_made": "A learned potential (a NEP) cooled 6 melts of about 100 atoms (starting temperature 1200 K) at 0.7 K/ps, under 0.3 GPa, and another, PET-MAD, annealed them. VASP, in r²SCAN+rVV10 without spin, then relaxed each glass's atoms and volume at 0 K. The melts were cooled under a load, which was chosen to bring six trial glasses near their measured densities. So fast a quench leaves more disorder than a real glass has, and the composition may really crystallise or unmix.", "cell": "Number 5 of 6. One cell's values scatter about the glass's.", "atoms_in_the_cell": {"As": 4, "Se": 85, "Te": 9}, "structure": {"method": "A learned potential's quench, last relaxed in r²SCAN+rVV10 by our DFT code.", "cubic_cell_side_angstrom": 14.61, "positions_angstrom": {"As": [[0.44, 7.19, 12.38], [0.53, 7.4, 7.8], [14.2, 2.81, 11.85], [3.83, 3.2, 9.12]], "Se": [[9.28, 2.02, 4.32], [7.02, 8.75, 3.24], [8.68, 13.62, 12.53], [4.79, 4.7, 11.88], [12.13, 10.42, 1.41], [7.64, 10.6, 10.36], [9.73, 2.45, 13.0], [13.93, 11.12, 4.41], [9.02, 5.49, 11.52], [9.33, 3.88, 9.85], [11.58, 4.17, 9.21], [0.0, 2.86, 1.88], [9.25, 6.54, 1.21], [0.96, 4.57, 10.88], [12.31, 12.11, 12.26], [9.16, 4.37, 4.32], [14.39, 5.12, 7.42], [1.05, 1.61, 7.88], [2.58, 0.88, 4.09], [2.39, 13.1, 12.43], [3.93, 8.23, 12.99], [3.23, 4.83, 7.41], [11.88, 1.08, 6.81], [13.13, 7.07, 10.93], [1.23, 9.74, 0.43], [12.77, 2.28, 9.98], [12.28, 8.06, 1.18], [11.59, 1.55, 4.51], [2.94, 10.9, 7.11], [13.63, 11.55, 10.41], [6.39, 5.2, 6.65], [3.26, 0.58, 12.77], [0.96, 10.49, 11.33], [10.68, 1.94, 0.49], [4.44, 2.37, 4.32], [8.97, 7.46, 3.37], [12.34, 8.03, 5.57], [14.08, 7.55, 2.75], [3.26, 8.17, 5.08], [8.79, 4.93, 6.57], [14.5, 5.64, 14.22], [4.32, 10.0, 10.14], [10.26, 0.55, 11.68], [0.99, 8.21, 5.51], [6.26, 7.19, 9.8], [8.53, 7.49, 10.4], [0.4, 14.22, 8.98], [13.47, 5.43, 3.41], [3.47, 3.28, 0.79], [5.22, 12.77, 0.35], [3.38, 1.45, 7.54], [9.03, 9.28, 7.05], [9.59, 13.0, 0.01], [2.64, 7.87, 0.31], [14.21, 9.37, 13.34], [6.0, 11.58, 12.99], [8.9, 11.64, 7.01], [7.68, 10.7, 2.12], [6.18, 7.39, 7.47], [10.36, 8.16, 13.41], [5.48, 13.52, 6.14], [7.68, 4.79, 0.89], [5.46, 0.12, 13.78], [5.64, 5.89, 0.91], [3.22, 12.81, 5.83], [5.95, 10.79, 8.64], [14.22, 13.5, 3.84], [6.23, 2.96, 8.75], [6.06, 1.37, 10.49], [14.32, 12.84, 7.18], [2.7, 6.8, 8.62], [12.0, 13.37, 7.09], [1.62, 1.75, 0.6], [6.19, 2.88, 12.33], [9.17, 10.13, 13.26], [13.14, 13.75, 1.84], [13.23, 14.11, 13.1], [2.58, 4.43, 12.7], [9.17, 0.32, 1.33], [5.52, 5.69, 3.34], [8.3, 12.26, 3.75], [0.17, 13.34, 0.05], [6.5, 13.76, 4.06], [11.65, 8.82, 11.46], [11.74, 10.8, 3.68]], "Te": [[0.52, 2.23, 4.39], [12.38, 5.46, 5.89], [5.24, 1.89, 1.96], [6.33, 9.14, 13.58], [2.78, 12.04, 9.75], [12.57, 4.3, 13.31], [9.4, 12.23, 9.45], [3.1, 5.85, 3.87], [11.38, 8.77, 7.81]]}}, "density": {"method": "The volume that VASP's r²SCAN+rVV10 gave after the learned potential's quench.", "known_error": "It was about 4% under the measured density in 32 chalcogenide glasses and films.", "g_per_cm3": 4.35}, "thermal_conductivity": {"method": "Calculated by the harmonic theory of Allen and Feldman, in r²SCAN+rVV10 without spin, by our plane-wave PAW DFT code. That relaxed the cell's atoms again at its volume, to 0.003 eV/Å, and found its force constants by perturbation theory, at 300 eV and Γ. They were interpolated to 4×4×4 wavevectors, with the long-ranged forces of the Born charges. A mode's diffusivity sums its couplings to the others by the heat flux, and we gave that sum's delta function a Gaussian's standard deviation of 0.33 meV, which is four spacings of the lower half of the modes. The modes have Bose–Einstein statistics, and the structure is frozen at every temperature. Anharmonicity, the long free paths of sound waves, any electrons' heat and a film's interfaces are left out.", "known_error": "It usually reads low, and it failed its check on changes. For about 35 chalcogenide glasses and films at room temperature, it gave a median of about 0.75 of the measured value, and 0.6 to 1.15 for eight in ten. Most bulk selenides read about 0.7, as did Ge₂Sb₂Te₅, the best-measured film, while one laboratory's films and two Te-rich glasses mostly read high. It followed the changes among bulk Ge–Ga–Se glasses, but among like tellurides it did worse than assuming none. Other temperatures are unchecked, and many such glasses soften or crystallise below 600 K.", "at_300_k_w_per_m_k": 0.135, "along_x_y_and_z_at_300_k_w_per_m_k": [0.14, 0.134, 0.13], "by_temperature_w_per_m_k": {"100 K": 0.126, "150 K": 0.131, "200 K": 0.133, "250 K": 0.134, "300 K": 0.135, "400 K": 0.136, "500 K": 0.136, "600 K": 0.136}}, "dielectric_response": {"method": "Perturbation theory in r²SCAN+rVV10 by our DFT code, on one shifted k-point, with the ions' part from the harmonic modes at Γ. One soft mode can dominate that part in a cell.", "known_error": "These weren't checked against measurements, and defect levels in a quenched cell's gap can inflate them. In 99 chalcogenide cells the electronic constant was a median 6% above that of a method in VASP, and the static one 9%.", "electronic_dielectric_constant": 9.39, "static_dielectric_constant": 16.7, "mean_born_charges_e": {"As": 1.44, "Se": -0.16, "Te": 0.85}}, "run_times": ["r²SCAN+rVV10 relaxation, perturbation theory with a field and Allen–Feldman sums in our DFT code (98 atoms): 1,317 s on 16 vCPUs (AMD EPYC)."]}